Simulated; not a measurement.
{"formula": "FeRh4ZnGa2", "space_group": "P4/mmm", "property": "magnetic moments under pressure", "method": {"name": "r²SCAN, from cells of slightly less and more volume with the shape and atoms relaxed, at 0 K", "program": "dft", "known_error": "In our tests of r²SCAN on three strongly magnetic metals, the net moment's fall with pressure was within 12% of the measured one in two of them, but three times too small in YFe₂, and in 29 crystals whose d ln m/d ln V was 1 or more, another meta-GGA found no magnetic order in half, and typically differed by a factor of two in the rest."}, "notes": ["The remaining notes are on the crystal's structure and ground state.", "r²SCAN can give a metal moments that are too large, or that the real one lacks, and can choose the wrong order."], "structure": {"cell": {"a": 4.227, "c": 5.98}, "sites": [["Fe", "1a", 0, 0, 0], ["Rh", "4i", 0, 0.5, 0.2484], ["Zn", "1d", 0.5, 0.5, 0.5], ["Ga", "1b", 0, 0, 0.5], ["Ga", "1c", 0.5, 0.5, 0]], "relaxed_in": "r²SCAN", "starting_structure": "a calculated one from the Open Quantum Materials Database"}, "values": {"log_moment_slope_with_log_volume": 0.32, "hydrostatic_bulk_modulus_GPa": 213}, "ground_state": {"method": "r²SCAN", "program": "dft", "energy_above_hull_meV_per_atom": 0, "magnetic_order": "ferromagnetic"}, "notes_on_the_results": {"notes": ["With 2% less and more volume (steps of 0.02 in ln V), and the shape and atoms relaxed, in the same magnetic order, the pressure changes by +4.48 and −4.06 GPa, which is a bulk modulus of 213 GPa. Each 1% of volume changes a by 0.33% and c by 0.34%.", "The integral of the spin density's size, which is 0.64 μB per atom, changes by −0.65% when squeezed and by +0.65% when stretched, so d ln m/d ln V is 0.32. The net moment changes by −0.015 and +0.014 μB per formula unit."]}, "run_times": {"this_property": ["r²SCAN relaxation in a fixed cell, 5 runs (8 atoms, 810 k-points, spin-polarised): from 10 s (3 steps) to 13 s (1 step) on 16 vCPUs (AMD EPYC), summing to 56 s."]}}